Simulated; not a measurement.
{"formula": "BaCuP", "space_group": "P2_13", "property": "refractive index and optical absorption", "method": {"name": "r²SCAN by independent particles, moved to HSE06's gap, without excitons, local fields, phonons or spin–orbit coupling", "program": "dft", "known_error": "In our tests on 54 crystals with direct gaps over 1.2 eV, it missed the refractive index measured below the gap by 3% on average, while Abbe numbers were about a quarter too high, and absorption near the edge was often only half the measured."}, "notes": ["The onsets share the error of HSE06's gap. In our tests on 80 compounds of Cu or Ag, HSE06 missed the measured gap by 0.35 eV on average, and was usually too narrow.", "Coordinates of k are in the reciprocal axes of the conventional cell."], "caution": "Some of these results are doubtful; see the notes after them.", "values": {"refractive_index_at_long_wavelengths": 3.43, "electronic_permittivity": 11.7, "refractive_index_at_589_nm": 3.34, "abbe_number": null, "onset_of_direct_absorption_at_1_per_μm_eV": 1.74, "onset_above_band_gap_eV": 0.24, "onset_of_direct_absorption_at_10_per_μm_eV": 1.77, "direct_absorption_at_589_nm_per_μm": 24, "efficiency_of_an_ideal_solar_cell_0.5_μm_thick_by_direct_absorption_percent": 23.4}, "structure": {"cell": {"a": 6.515}, "sites": [["Ba", "4a", 0.107, 0.107, 0.107], ["Cu", "4a", 0.3928, 0.3928, 0.3928], ["P", "4a", 0.828, 0.828, 0.828]], "relaxed_in": "r²SCAN", "starting_structure": "a calculated one from the Alexandria database"}, "ground_state": {"method": "r²SCAN", "program": "dft", "energy_above_hull_meV_per_atom": 20, "magnetic_order": "none"}, "notes_on_the_results": {"notes": ["Every transition is moved up by 0.53 eV, which makes the least direct gap 1.74 eV, as in HSE06. The band gap in HSE06 is 1.50 eV, and without phonons nothing is absorbed between the two.", "The transition across r²SCAN's least direct gap, at a point near k = (0.46, 0.05, 0), is weak: its Kane energy 2|p|²/m is 0.56 eV, as a mean over polarisations. The first transition at that point whose mean Kane energy is 1 eV or more lies 1.92 eV higher. But absorption is strong just above that gap, so the transition across the least direct gap doesn't describe the edge.", "Up to 9 eV, the mean ε₂, smoothed by 0.1 eV, has 5 peaks, of which the lowest in energy and the most prominent are 14 at 1.9 eV, 12 at 2.5 eV, 14 at 3.1 eV and 13 at 3.7 eV.", "Light of 589 nm lies above the direct gap, so the index there is the real part of a complex one, which we haven't tested and which can change fast with the wavelength. The index doesn't rise from 656 nm to 486, where it is 4.68 and 3.53, so it has no Abbe number.", "Sunlight (AM1.5G) offers 29.0 mA/cm² above the band gap of 1.50 eV, of which a film 500 nm thick on a mirror, with no reflection at its front, absorbs 21.3 by direct transitions. With only the radiative loss of a perfect absorber with that gap, a film's efficiency would be 23.4%.", "The remaining notes are on the crystal's structure and ground state.", "The crystal lies 20 meV per atom above another structure of this formula, one from the Materials Project in space group P6_3/mmc.", "At its size, the gap in r²SCAN is typically 20 to 40% too narrow, by our tests, and can be under half the real one."]}, "run_times": {"this_property": ["HSE06 single point with band energies, 2 runs (12 atoms, 54 k-points): 23 s (bands at 1 k-point) and 37 s (bands at 6 k-points) on 16 vCPUs (AMD EPYC).", "r²SCAN single point with independent-particle optics (12 atoms, 54 k-points, 140 bands, k·p interpolation between the k-points): 35 s on 4 vCPUs (AMD EPYC).", "r²SCAN single point with independent-particle optics (12 atoms, 54 k-points, 1 k-point for the optics, 38 empty bands): 17 s on 4 vCPUs (Intel Xeon).", "Together these used 19 vCPU-minutes."]}}